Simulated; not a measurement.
{"formula": "CsCaTiF6", "space_group": "C2/m", "property": "Bader charges", "method": {"name": "r²SCAN+U (U = 1.4 eV on Ti), with Bader's analysis of the density", "program": "our DFT code", "known_error": "In our tests on over 100 crystals, our DFT code's and VASP's mean charges of an element differed by 0.01 e in the median, and by about 0.3 e at most, in perchlorates, where our DFT code's match a calculation with all the electrons."}, "notes": ["Sites are numbered by element in the order of the structure's list, and are given only where an element's atoms differ by 0.05 e or more.", "A Bader charge is not an oxidation state: in a salt it's usually smaller, and in an alloy it also counts how the atoms share the space.", "Our own script averages the atoms' charges, and gives any maximum of the density on a bond between two like atoms of a non-metal or metalloid to those atoms.", "The remaining notes are on the crystal's structure and ground state.", "In our tests on five chlorides and bromides, the gap in r²SCAN with a U was up to 1.5 eV too narrow. We have tested no fluoride, whose gap may be several eV too narrow.", "r²SCAN+U can choose the wrong magnetic order, or give one to a crystal that really has none.", "A U can give moments to a compound with one d electron that really has none, as it does the metal SrVO₃, and VO₂, whose ions really pair.", "With a U, an order of the d orbitals can distort a crystal far more than it really does."], "caution": "The crystal's structure or ground state is in some doubt; see the notes after the results.", "structure": {"cell": {"a": 13.228, "b": 7.862, "c": 7.813, "beta": 125.59}, "sites": [["Cs", "4i", 0.3648, 0, 0.6136], ["Ca", "4e", 0.25, 0.25, 0], ["Ti", "2a", 0, 0, 0], ["Ti", "2c", 0, 0, 0.5], ["F", "4i", 0.0375, 0, 0.2868], ["F", "4i", 0.345, 0, 0.1034], ["F", "8j", 0.1239, 0.1805, 0.0963], ["F", "8j", 0.1296, 0.1717, 0.6577]], "relaxed_in": "r²SCAN+U (U = 1.4 eV on Ti)", "starting_structure": "a calculated one from the Alexandria database"}, "values": {"mean_charges_e": {"Cs": 0.95, "Ca": 1.68, "Ti": 2.21, "F": -0.81}, "charges_of_unlike_sites_e": {"F1": -0.79, "F2": -0.85, "F3": -0.8, "F4": -0.8}, "mean_basin_volumes_Å3": {"Cs": 41.6, "Ca": 11.7, "Ti": 7.9, "F": 17.1}}, "ground_state": {"method": "r²SCAN+U", "program": "our DFT code", "energy_above_hull_meV_per_atom": 43, "magnetic_order": "ferromagnetic", "kind_of_order_is_decided_in_this_method": false}, "notes_on_the_results": {"notes": ["The remaining notes are on the crystal's structure and ground state.", "The crystal's relaxation began in space group Imma with 18 atoms in the primitive cell, and didn't keep that symmetry.", "The magnetic order is undecided, since the lowest states are too close to rank with confidence."]}, "run_times": {"this_property": ["Our DFT code, r²SCAN+U single point with Bader charges (18 atoms, 128 k-points, spin-polarised): 67 s on 16 vCPUs (Intel Xeon)."]}}